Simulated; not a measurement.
{"formula": "Cr2UTcO8", "space_group": "Cmmm", "property": "band gap", "method": {"name": "HSE06, without phonons or spin–orbit coupling", "program": "dft", "known_error": "In our tests on 44 magnetic insulators of 3d metals, HSE06 missed the measured gap, mostly an edge of absorption, by 0.7 eV on average, and was usually too wide."}, "notes": ["Whether the gap is direct is judged in the zone of the magnetic cell, which is twice as large as the crystal's primitive cell and folds its bands.", "Spin–orbit coupling, which is left out, may narrow this gap, as it does those of UO₃'s forms by 0.4 to 1.0 eV (Wei et al., 2025).", "Without it, HSE06's gaps for four of those are 0.3 to 1.3 eV wider than the measured ones.", "An atomic sphere holds only a third to three quarters of a 4d or 5d ion's spin.", "The remaining notes are on the crystal's structure and ground state.", "r²SCAN+U can choose the wrong magnetic order, or give one to a crystal that really has none."], "caution": "Some of these results are doubtful; see the notes after them.", "values": {"band_gap_eV": 1.28, "gap_type": "indirect", "least_direct_gap_eV": 1.55, "band_gap_with_spin_orbit_eV": null, "sizes_of_the_largest_moments_within_atomic_spheres_μB": {"Cr": 2.44, "Tc": 0.63}}, "structure": {"cell": {"a": 6.515, "b": 6.729, "c": 6.127}, "sites": [["Cr", "4k", 0, 0, 0.2605], ["U", "2b", 0.5, 0, 0], ["Tc", "2c", 0.5, 0, 0.5], ["O", "4g", 0.1876, 0, 0], ["O", "4h", 0.2037, 0, 0.5], ["O", "8n", 0, 0.2916, 0.261]], "relaxed_in": "r²SCAN+U (U = 1 eV on Cr and 1 eV on uranium)", "starting_structure": "a calculated one from the Alexandria database"}, "ground_state": {"method": "r²SCAN+U", "program": "dft", "energy_above_hull_meV_per_atom": 68, "band_gap_eV": 0.1, "band_gap_with_spin_orbit_eV": 0.08, "magnetic_order": "antiferromagnetic"}, "notes_on_the_results": {"notes": ["HSE06 can hold up moments and open a false gap in a compound of a 4d or 5d metal that is really a metal, as many ruthenates and molybdates are.", "HSE06 with spin–orbit coupling isn't set up here for magnets. The change that the coupling makes in r²SCAN+U would leave a gap of 1.26 eV, but what it does to this partly filled shell there needn't hold in HSE06."]}, "run_times": {"this_property": ["HSE06 single point with band energies, 2 runs (24 atoms, 36 k-points, bands at 9 k-points, spin-polarised): 9.9 to 11 min each on 16 vCPUs."]}}